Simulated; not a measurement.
{"guest": "F", "face": "C49-TiSi₂(021)", "about": "F in place of Ti, from the face inwards. That bears on whether it gathers at the face of a growing film of TiSi2, or is buried in it. The face was cut from the crystal with a = 3.54, b = 13.59, c = 3.57 Å, with Si outermost. By rev-vdW-DF2's static energies this ending would take up more Si even at the film's Si-poor limit, so the real face would probably be partly covered.", "method": "Plane-wave PAW DFT in VASP 6.6.1, with its usual datasets at 450 eV. rev-vdW-DF2 made the structures, from the proposals of the learned potential PET-MAD. RPBE, BEEF-vdW and r²SCAN+rVV10 are single points on those, with all lengths scaled to each one's own lattice. The face is an ideal one, in a small cell with no other defect, and energies are electronic unless they say otherwise. The slab is Ti24Si48, 11.8 Å thick with its lowest 24 atoms held, in a cell of 0.81 nm² by 25.3 Å. Its k-mesh is 2×2 shifted for structures and 4×4 shifted for energies, which are extrapolated from a Gaussian smearing of 0.2 eV, and have a dipole correction. The slab's runs have no spin, and each state was tested for a magnet from one start in rev-vdW-DF2. Against rev-vdW-DF2's, lengths are +0.8% in RPBE, -0.1% in BEEF-vdW, -0.4% in r²SCAN+rVV10. The guest is counted from HF less ½ H2, in the gas, and the atom that it replaces from solid Ti, which needn't be in equilibrium with this compound.", "search": "One Ti atom was replaced in each of 4 of its planes. At each site, PET-MAD relaxed 32 starts up to 1.5 Å off the site, and DFT the lowest one or two that stayed within 2.4 Å of it and left the other atoms on theirs. Any structure in which whole planes of the film had slid was set aside, even if lower, since these values are for the unfaulted film. The guest may be lower between the atoms, on top of the face, or where a neighbour has filled the site, none of which is sought here, and nor is any barrier.", "known_errors": ["Our check against measurements, mostly quoted ones, had only lone atoms in pure metals, with no halogen and only two on a lattice site. It added the interstitials' zero-point energies. For the deepest H's energy against the enthalpy of solution in the bulk, in 14 cases (H), rev-vdW-DF2 was off by a mean 0.11 eV (24% of their mean size), and by 21% in the changes between them, which met our mark. The first figure is 42% in RPBE, 52% in BEEF-vdW and 23% in r²SCAN+rVV10. For the face's state against the deepest, beside the enthalpy of segregation, in 15 cases (C, S, Si and H), rev-vdW-DF2 was off by a mean 0.29 eV (23% of their mean size), and by 56% in the changes between them, which missed our mark. The first figure is 25% in RPBE, 25% in BEEF-vdW and 30% in r²SCAN+rVV10. Those on a lattice site were off by 0.70 eV (50%) and 0.75 eV (79%), against measurements that we had marked beforehand as weak.", "In random samples, the differences between a case's states and tops moved by a mean 0.01 eV (1% of their mean size) and at most 0.10 eV, in 174 cases, with two more k-points each way in rev-vdW-DF2. Lone atoms' formation energies then moved by a mean 0.01 eV (1% of their mean size) and at most 0.14 eV, in 171 cases. The Bader charges' grid wasn't tested.", "Our DFT code, a second code with its own datasets, differed on the energies between states and tops by a mean 0.02 eV (1% of their mean size) and at most 0.14 eV, in 122 cases, and in r²SCAN+rVV10 by a mean 0.02 eV (1% of their mean size) and at most 0.15 eV, in 122 cases. It didn't repeat the formation energies.", "On lattice sites, a larger slab moved those differences in rev-vdW-DF2 by a mean 0.11 eV (13% of their mean size) and at most 0.53 eV, in 18 cases, and the formation energies by a mean 0.09 eV (5% of their mean size) and at most 0.59 eV, in 20 cases.", "Between the atoms, a larger slab moved those differences in rev-vdW-DF2 by a mean 0.08 eV (4% of their mean size) and at most 0.37 eV, in 9 cases, and the formation energies by a mean 0.05 eV (4% of their mean size) and at most 0.20 eV, in 9 cases.", "With three times the starts, on the same potential, 1 of 119 states and 1 of 15 tops were new or over 0.05 eV lower."], "sites": [{"site_under_the_outermost_atoms_Å": 1.0, "the_guest_lies": "beside or over the vacancy, rather than in it", "formation_energy_eV": {"rev-vdW-DF2": 2.64, "RPBE": 2.96, "BEEF-vdW": 2.77, "r²SCAN+rVV10": 2.95, "range": "0.32 eV, 11% of their mean size", "signs": "agree"}, "energy_over_that_at_4.5_Å_eV": {"rev-vdW-DF2": -1.36, "RPBE": -1.37, "BEEF-vdW": -1.51, "r²SCAN+rVV10": -1.37, "range": "0.15 eV, 11% of their mean size", "signs": "agree"}, "in_rev-vdW-DF2": {"move_off_the_site_Å": 1.46, "height_over_the_clean_face's_outermost_atoms_Å": -0.32, "nearest_neighbours_Å": {"Si": [1.73]}, "bader_charge_e": -0.9, "largest_move_of_a_film_atom_Å": 1.05, "it_and_its_neighbours_Å": "F 0.00 0.00 -0.32; Si -1.10 -0.49 -1.56"}}, {"site_under_the_outermost_atoms_Å": 1.3, "the_guest_lies": "beside or over the vacancy, rather than in it", "formation_energy_eV": {"rev-vdW-DF2": 2.35, "RPBE": 2.51, "BEEF-vdW": 2.33, "r²SCAN+rVV10": 2.45, "range": "0.18 eV, 7% of their mean size", "signs": "agree"}, "energy_over_that_at_4.5_Å_eV": {"rev-vdW-DF2": -1.65, "RPBE": -1.81, "BEEF-vdW": -1.94, "r²SCAN+rVV10": -1.87, "range": "0.29 eV, 16% of their mean size", "signs": "agree"}, "in_rev-vdW-DF2": {"move_off_the_site_Å": 1.58, "height_over_the_clean_face's_outermost_atoms_Å": -0.63, "nearest_neighbours_Å": {"Si": [1.67]}, "bader_charge_e": -0.9, "largest_move_of_a_film_atom_Å": 1.43, "it_and_its_neighbours_Å": "F 0.00 0.00 -0.63; Si 1.01 -0.70 -1.77"}}, {"site_under_the_outermost_atoms_Å": 4.2, "the_guest_lies": "beside or over the vacancy, rather than in it", "formation_energy_eV": {"rev-vdW-DF2": 4.5, "RPBE": 4.83, "BEEF-vdW": 4.77, "r²SCAN+rVV10": 4.86, "range": "0.36 eV, 8% of their mean size", "signs": "agree"}, "energy_over_that_at_4.5_Å_eV": {"rev-vdW-DF2": 0.5, "RPBE": 0.5, "BEEF-vdW": 0.49, "r²SCAN+rVV10": 0.54, "range": "0.05 eV, 10% of their mean size", "signs": "agree"}, "in_rev-vdW-DF2": {"move_off_the_site_Å": 1.14, "height_over_the_clean_face's_outermost_atoms_Å": -4.32, "nearest_neighbours_Å": {"Si": [1.86, 2.05]}, "bader_charge_e": -0.96, "largest_move_of_a_film_atom_Å": 0.28, "it_and_its_neighbours_Å": "F 0.00 0.00 -4.32; Si -1.49 -0.77 -5.11; Si -1.09 1.39 -3.26"}}, {"site_under_the_outermost_atoms_Å": 4.5, "the_guest_lies": "beside or over the vacancy, rather than in it", "formation_energy_eV": {"rev-vdW-DF2": 4.0, "RPBE": 4.33, "BEEF-vdW": 4.28, "r²SCAN+rVV10": 4.32, "range": "0.33 eV, 8% of their mean size", "signs": "agree"}, "in_rev-vdW-DF2": {"move_off_the_site_Å": 1.06, "height_over_the_clean_face's_outermost_atoms_Å": -3.8, "nearest_neighbours_Å": {"Si": [1.77]}, "bader_charge_e": -0.93, "largest_move_of_a_film_atom_Å": 0.65, "it_and_its_neighbours_Å": "F 0.00 0.00 -3.80; Si 0.00 -1.74 -3.47"}}], "doubts": ["Some of these results are doubtful; see the notes after them."], "notes_on_the_results": {"doubts": ["The state at 1.0 Å isn't the lowest that was found. A structure with the guest over 2.4 Å from the site lies 1.44 eV lower, in rev-vdW-DF2 on the structures' mesh, and such structures weren't sought for themselves.", "The state at 1.3 Å has one of the film's atoms 1.4 Å off its site, so its energy includes that rearrangement.", "The state at 1.3 Å isn't the lowest that was found. A structure with the guest over 2.4 Å from the site lies 0.80 eV lower, in rev-vdW-DF2 on the structures' mesh, and such structures weren't sought for themselves."]}, "run_times": ["rev-vdW-DF2 single points on a crystal at several volumes in VASP, 2 runs (2 to 6 atoms): 539 to 1,139 s each on 16 vCPUs (AMD EPYC).", "RPBE single points on a crystal at several volumes in VASP, 2 runs (2 to 6 atoms): 63 to 303 s each on 16 vCPUs (AMD EPYC, Intel Xeon).", "BEEF-vdW single points on a crystal at several volumes in VASP, 2 runs (2 to 6 atoms): 542 to 1,017 s each on 16 vCPUs (AMD EPYC).", "r²SCAN+rVV10 single points on a crystal at several volumes in VASP, 2 runs (2 to 6 atoms): 160 to 1,072 s each on 16 vCPUs (AMD EPYC).", "a search with the learned potential PET-MAD, 5 runs (72 atoms): 45 to 111 s each on 16 vCPUs (AMD EPYC).", "rev-vdW-DF2 relaxation of a slab in VASP, with the learned potential PET-MAD choosing the steps, 10 runs (72 atoms): 470 to 1,609 s each on 16 vCPUs (AMD EPYC, Intel Xeon).", "rev-vdW-DF2 single point on a slab in VASP, with Bader's charges by critic2, 5 runs (72 atoms): 767 to 1,238 s each on 16 vCPUs (AMD EPYC, Intel Xeon).", "RPBE, BEEF-vdW and r²SCAN+rVV10 single points on a slab in VASP, 5 runs (72 atoms): 4,184 to 8,390 s each on 16 vCPUs (AMD EPYC, Intel Xeon).", "rev-vdW-DF2 test for spin in VASP, 5 runs (72 atoms): 1,026 to 4,942 s each on 16 vCPUs (AMD EPYC, Intel Xeon).", "rev-vdW-DF2 relaxation of a molecule, and its single points in four functionals, in VASP, 2 runs (2 atoms): 132 to 278 s each on 16 vCPUs (AMD EPYC, Intel Xeon)."]}